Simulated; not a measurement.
{"formula": "Rb4CeSc3Te8", "space_group": "R-3m", "property": "electric field gradients and quadrupole couplings", "method": {"name": "r²SCAN+rVV10", "program": "dft", "known_error": "In our tests on 74 crystals, none a known magnet or with a U, 83 quadrupole couplings lay typically 10% from the measured ones, but small ones can be far off, and in four salts with nearly degenerate d orbitals Fe's Mössbauer splittings were mostly 1.6 to 3 times too large."}, "notes": ["The gradients are for atoms at rest. Vzz is the tensor's principal value of largest size. A coupling is the size of eQVzz/h, for the isotope's tabulated quadrupole moment Q (Stone, IAEA, INDC(NDS)-0833, 2021). A site's number counts its element's sites in the structure's order.", "Spin–orbit coupling is left out, which can move the gradients at and beside Ce and Te. In our tests it moved some heavy elements' by next to nothing, and Bi's in Bi₂Se₃ by over half.", "The gradients are those of the magnetic state, whose order, uneven filling of the orbitals or slight distortion can give a site a gradient or an asymmetry that the structure's symmetry forbids. Where it makes a site's atoms differ, the largest is given. An NQR line leaves out the hyperfine field of that order, which would split it.", "The remaining notes are on the crystal's structure and ground state.", "r²SCAN leaves the 4f electron of trivalent Ce at the Fermi level, which can make an insulator a metal. A partly filled 4f shell has several states in r²SCAN, and a calculation can end in one that is up to 0.1 eV per atom above the lowest.", "The ground state leaves out spin–orbit coupling, which may narrow or close its gap.", "Beside the open 4f shell of trivalent Ce, Eu or Yb, the gap in r²SCAN+rVV10 usually opens at the 4f levels, and was 4 to 8 times too narrow in our tests on five oxides.", "r²SCAN+rVV10 can choose the wrong magnetic order, or give one to a crystal that really has none."], "caution": "The crystal's structure or ground state is in some doubt; see the notes after the results.", "values": {"sites": {"Rb1": {"Vzz_1e21_V_per_m2": -4.71, "asymmetry": 0.0, "isotope": "87Rb", "quadrupole_coupling_size_MHz": 15.2, "highest_NQR_line_MHz": 7.6}, "Rb2": {"Vzz_1e21_V_per_m2": -3.87, "asymmetry": 0.1, "isotope": "87Rb", "quadrupole_coupling_size_MHz": 12.5, "highest_NQR_line_MHz": 6.25}, "Ce": {"Vzz_1e21_V_per_m2": null}, "Sc": {"Vzz_1e21_V_per_m2": -0.46, "asymmetry": 0.65, "Vzz_axis": "at 46° to its shortest bond (to Te)", "isotope": "45Sc", "quadrupole_coupling_size_MHz": 2.44, "highest_NQR_line_MHz": 0.5}, "Te1": {"Vzz_1e21_V_per_m2": -3.25, "asymmetry": 0.0}, "Te2": {"Vzz_1e21_V_per_m2": -9.61, "asymmetry": 0.31}}}, "structure": {"cell": {"a": 8.8, "c": 25.212}, "sites": [["Rb", "3a", 0, 0, 0], ["Rb", "9e", 0.5, 0, 0], ["Ce", "3b", 0, 0, 0.5], ["Sc", "9d", 0.5, 0, 0.5], ["Te", "6c", 0, 0, 0.2299], ["Te", "18h", 0.1577, 0.8423, 0.101]], "relaxed_in": "r²SCAN+rVV10", "starting_structure": "a calculated one from the Alexandria database"}, "ground_state": {"method": "r²SCAN+rVV10", "program": "dft", "energy_above_hull_meV_per_atom": 18, "magnetic_order": "ferromagnetic", "kind_of_order_is_decided_in_this_method": false}, "notes_on_the_results": {"notes": ["In 10²¹ V/m², Vzz comes out as +1.44 (asymmetry 0.00) at Ce. That isn't given as a value, since the f shell may be partly filled, and this calculation can't be relied on for which of its orbitals are filled.", "The remaining notes are on the crystal's structure and ground state.", "The magnetic order is undecided, since the lowest states are too close to rank with confidence.", "The magnetic order is in doubt, since the runs that ranked the orders may have filled the orbitals differently."]}, "run_times": {"this_property": ["r²SCAN+rVV10 single point with electric field gradients (16 atoms, 108 k-points, spin-polarised): 73 s on 16 vCPUs (Intel Xeon)."]}}